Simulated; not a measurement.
{"series": "Core levels of the products of the adsorption of BCl3 on AlN(10-10)", "what_changes": "how the surface is ended", "about": "These values are gathered from the members' own records, and the series may have further members that aren't given here. A pair of members is compared in the methods that have both. The methods disagree on it if two put it in opposite orders, each by more than any stated margin, and it's otherwise too close to tell if one is within that margin. Signs are counted likewise. A percentage is null where the mean size is within the margin. Agreement between methods doesn't show that they're right.", "quantities": [{"quantity": "B 1s binding energy from the clean face's vacuum level, in eV", "methods_and_checks": ["Plane-wave PAW DFT in VASP 6.6.1, as the difference of total energies with and without a core hole, corrected on a surface for the hole's periodic images. Each functional takes the same structure, which r²SCAN+rVV10 in our DFT code relaxed, mostly from a learned potential's proposal. Each element's binding energies are tied to one measured line, so the functionals' agreement on their size shows little, and it's their changes between members that test them. The runs have a frozen core, and on our test molecules r²SCAN's 2p shifts of Al, Si, P and S were on average 6 to 7% larger than all-electron PySCF's, by up to 0.6 eV, and some metals' were off by as large a share or more. A small shift whose initial- and final-state parts nearly cancel can be off by a larger one. A member with unlike atoms of an element gives the sort that its note names. Unless the quantity names an element, that atom can be of another element from one member to the next, as the one that binds comes first. Outside metals each face has its own zero, its vacuum level, so a change of binding energy between faces includes that of their potentials, and spectra wouldn't show it as it stands. Members can differ in their site and coverage, and their own records have the known errors."], "members": [{"member": "bare AlN(10-10)", "note": "1s of B in BCl2, bonded to 2 Cl, and to N of the surface; its own record has a doubt; its sort is unchecked against measurements. Its energy was slow to settle, probably as electrons drifted into a level that the hole pulls down, so every functional's value may include some or all of that transfer. Its values, but for PBEsol's, are from a second start, which stops sooner, with less transfer of electrons, and where a transfer is real the first may be the better.", "HSE06": 198.09, "PBEsol": 197.99}, {"member": "AlN(10-10), with one F on each top Al and one H on each top N", "note": "1s of B in BCl2, bonded to 2 Cl, and to F of the surface; its sort is unchecked against measurements", "r²SCAN": 200.27, "HSE06": 200.28, "PBEsol": 200.13}]}, {"quantity": "shift from free BCl3's B bonded to 3 Cl, in eV", "methods_and_checks": ["Plane-wave PAW DFT in VASP 6.6.1, as the difference of total energies with and without a core hole, corrected on a surface for the hole's periodic images. Each functional takes the same structure, which r²SCAN+rVV10 in our DFT code relaxed, mostly from a learned potential's proposal. Each element's binding energies are tied to one measured line, so the functionals' agreement on their size shows little, and it's their changes between members that test them. The runs have a frozen core, and on our test molecules r²SCAN's 2p shifts of Al, Si, P and S were on average 6 to 7% larger than all-electron PySCF's, by up to 0.6 eV, and some metals' were off by as large a share or more. A small shift whose initial- and final-state parts nearly cancel can be off by a larger one. A member with unlike atoms of an element gives the sort that its note names. Unless the quantity names an element, that atom can be of another element from one member to the next, as the one that binds comes first. Outside metals each face has its own zero, its vacuum level, so a change of binding energy between faces includes that of their potentials, and spectra wouldn't show it as it stands. Members can differ in their site and coverage, and their own records have the known errors."], "members": [{"member": "bare AlN(10-10)", "note": "1s of B in BCl2, bonded to 2 Cl, and to N of the surface; counted from free BCl3's B bonded to 3 Cl; its own record has a doubt; its sort is unchecked against measurements. Its energy was slow to settle, probably as electrons drifted into a level that the hole pulls down, so every functional's value may include some or all of that transfer. Its values, but for PBEsol's, are from a second start, which stops sooner, with less transfer of electrons, and where a transfer is real the first may be the better.", "HSE06": -1.89, "PBEsol": -1.99}, {"member": "AlN(10-10), with one F on each top Al and one H on each top N", "note": "1s of B in BCl2, bonded to 2 Cl, and to F of the surface; counted from free BCl3's B bonded to 3 Cl; its sort is unchecked against measurements", "r²SCAN": 0.29, "HSE06": 0.3, "PBEsol": 0.15}]}, {"quantity": "Cl 2p3/2 binding energy from the clean face's vacuum level, in eV", "methods_and_checks": ["Plane-wave PAW DFT in VASP 6.6.1, as the difference of total energies with and without a core hole, corrected on a surface for the hole's periodic images. Each functional takes the same structure, which r²SCAN+rVV10 in our DFT code relaxed, mostly from a learned potential's proposal. Each element's binding energies are tied to one measured line, so the functionals' agreement on their size shows little, and it's their changes between members that test them. The runs have a frozen core, and on our test molecules r²SCAN's 2p shifts of Al, Si, P and S were on average 6 to 7% larger than all-electron PySCF's, by up to 0.6 eV, and some metals' were off by as large a share or more. A small shift whose initial- and final-state parts nearly cancel can be off by a larger one. A member with unlike atoms of an element gives the sort that its note names. Unless the quantity names an element, that atom can be of another element from one member to the next, as the one that binds comes first. Outside metals each face has its own zero, its vacuum level, so a change of binding energy between faces includes that of their potentials, and spectra wouldn't show it as it stands. Members can differ in their site and coverage, and their own records have the known errors."], "members": [{"member": "bare AlN(10-10)", "note": "2p3/2 of Cl, bonded to Al of the surface; its sort is unchecked against measurements", "r²SCAN": 202.96, "HSE06": 202.88, "PBEsol": 203.02}, {"member": "AlN(10-10), with one F on each top Al and one H on each top N", "note": "2p3/2 of Cl, bonded to Al of the surface; its sort is unchecked against measurements", "r²SCAN": 205.12, "HSE06": 205.12, "PBEsol": 205.07}], "agreement": {"margin": 0.1, "all methods": {"on_each_member's_sign": {"agree": 2, "disagree": 0}, "on_each_pair's_order": {"agree": 1, "disagree": 0}}, "HSE06 against r²SCAN": {"on_each_member's_sign": {"agree": 2, "disagree": 0}, "on_each_pair's_order": {"agree": 1, "disagree": 0}, "mean_difference": -0.04, "mean_absolute_difference_as_percent_of_the_mean_size": 0.0, "mean_absolute_difference_in_changes_between_members_as_percent_of_their_mean_size": 3.7}, "PBEsol against r²SCAN": {"on_each_member's_sign": {"agree": 2, "disagree": 0}, "on_each_pair's_order": {"agree": 1, "disagree": 0}, "mean_difference": 0.005, "mean_absolute_difference_as_percent_of_the_mean_size": 0.0, "mean_absolute_difference_in_changes_between_members_as_percent_of_their_mean_size": 5.1}}}, {"quantity": "shift from free BCl3's Cl bonded to B, in eV", "methods_and_checks": ["Plane-wave PAW DFT in VASP 6.6.1, as the difference of total energies with and without a core hole, corrected on a surface for the hole's periodic images. Each functional takes the same structure, which r²SCAN+rVV10 in our DFT code relaxed, mostly from a learned potential's proposal. Each element's binding energies are tied to one measured line, so the functionals' agreement on their size shows little, and it's their changes between members that test them. The runs have a frozen core, and on our test molecules r²SCAN's 2p shifts of Al, Si, P and S were on average 6 to 7% larger than all-electron PySCF's, by up to 0.6 eV, and some metals' were off by as large a share or more. A small shift whose initial- and final-state parts nearly cancel can be off by a larger one. A member with unlike atoms of an element gives the sort that its note names. Unless the quantity names an element, that atom can be of another element from one member to the next, as the one that binds comes first. Outside metals each face has its own zero, its vacuum level, so a change of binding energy between faces includes that of their potentials, and spectra wouldn't show it as it stands. Members can differ in their site and coverage, and their own records have the known errors."], "members": [{"member": "bare AlN(10-10)", "note": "2p3/2 of Cl, bonded to Al of the surface; counted from free BCl3's Cl bonded to B; its sort is unchecked against measurements", "r²SCAN": -3.92, "HSE06": -4.01, "PBEsol": -3.84}, {"member": "AlN(10-10), with one F on each top Al and one H on each top N", "note": "2p3/2 of Cl, bonded to Al of the surface; counted from free BCl3's Cl bonded to B; its sort is unchecked against measurements", "r²SCAN": -1.76, "HSE06": -1.77, "PBEsol": -1.8}], "agreement": {"margin": 0.1, "all methods": {"on_each_member's_sign": {"agree": 2, "disagree": 0}, "on_each_pair's_order": {"agree": 1, "disagree": 0}}, "HSE06 against r²SCAN": {"on_each_member's_sign": {"agree": 2, "disagree": 0}, "on_each_pair's_order": {"agree": 1, "disagree": 0}, "mean_difference": -0.05, "mean_absolute_difference_as_percent_of_the_mean_size": 1.8, "mean_absolute_difference_in_changes_between_members_as_percent_of_their_mean_size": 3.7}, "PBEsol against r²SCAN": {"on_each_member's_sign": {"agree": 2, "disagree": 0}, "on_each_pair's_order": {"agree": 1, "disagree": 0}, "mean_difference": 0.02, "mean_absolute_difference_as_percent_of_the_mean_size": 2.1, "mean_absolute_difference_in_changes_between_members_as_percent_of_their_mean_size": 5.6}}}, {"quantity": "shift from the substrate's own line, of a surface atom that the species has changed, in eV", "methods_and_checks": ["Plane-wave PAW DFT in VASP 6.6.1, as the difference of total energies with and without a core hole, corrected on a surface for the hole's periodic images. Each functional takes the same structure, which r²SCAN+rVV10 in our DFT code relaxed, mostly from a learned potential's proposal. Each element's binding energies are tied to one measured line, so the functionals' agreement on their size shows little, and it's their changes between members that test them. The runs have a frozen core, and on our test molecules r²SCAN's 2p shifts of Al, Si, P and S were on average 6 to 7% larger than all-electron PySCF's, by up to 0.6 eV, and some metals' were off by as large a share or more. A small shift whose initial- and final-state parts nearly cancel can be off by a larger one. A member with unlike atoms of an element gives the sort that its note names. Unless the quantity names an element, that atom can be of another element from one member to the next, as the one that binds comes first. Outside metals each face has its own zero, its vacuum level, so a change of binding energy between faces includes that of their potentials, and spectra wouldn't show it as it stands. Members can differ in their site and coverage, and their own records have the known errors."], "members": [{"member": "bare AlN(10-10)", "note": "2p3/2 of surface Al bonded to 3 N, and to Cl of the species; the mean of 1 at 0.17 and 1 at 1.79 in r²SCAN; its sort is unchecked against measurements", "r²SCAN": 0.98, "HSE06": 1.02, "PBEsol": 0.91}, {"member": "AlN(10-10), with one F on each top Al and one H on each top N", "note": "2p3/2 of surface Al bonded to 3 N, and to Cl of the species; its sort is unchecked against measurements", "r²SCAN": 0.31, "HSE06": 0.31, "PBEsol": 0.29}], "agreement": {"margin": 0.1, "all methods": {"on_each_member's_sign": {"agree": 2, "disagree": 0}, "on_each_pair's_order": {"agree": 1, "disagree": 0}}, "HSE06 against r²SCAN": {"on_each_member's_sign": {"agree": 2, "disagree": 0}, "on_each_pair's_order": {"agree": 1, "disagree": 0}, "mean_difference": 0.02, "mean_absolute_difference_as_percent_of_the_mean_size": 3.1, "mean_absolute_difference_in_changes_between_members_as_percent_of_their_mean_size": 6.0}, "PBEsol against r²SCAN": {"on_each_member's_sign": {"agree": 2, "disagree": 0}, "on_each_pair's_order": {"agree": 1, "disagree": 0}, "mean_difference": -0.045, "mean_absolute_difference_as_percent_of_the_mean_size": 7.0, "mean_absolute_difference_in_changes_between_members_as_percent_of_their_mean_size": 7.5}}}]}